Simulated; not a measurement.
{"formula": "YNi2In4", "space_group": "Pnma", "property": "orbital make-up of the electronic states", "method": {"name": "r²SCAN, with Löwdin's projections of the states", "program": "our DFT code", "known_error": "In our tests on 61 crystals, our DFT code and VASP agreed within 0.05 eV on a centre and 1 point on a share nine times in ten, but another choice of orbitals often changes a share by 10 to 60% of itself, and typically moves a centre by 0.1 eV, or by 0.3 for an early metal's d and 0.7 for a metal's p."}, "notes": ["Our DFT code projects the states on free atoms' orbitals, made orthogonal by Löwdin's method, and our own script averages over energy, so counts and shares are approximate.", "A shell's centre is the mean energy of the middle 80% of its filled states, over all its element's atoms, and its marks are the means around their 10% and 90% points. Its count includes its share of the bonds, so a formally empty shell has one too.", "Energies are from the Fermi level, and states are counted down to −12 eV, or −17 for Y 4d, In 5s and In 5p. A shell may have gaps between its marks, so its centre is a mean and needn't be a level. Weight in a distant band can pull a mark far out, and the centre too.", "Densities of states are of both spins, and are converged to about 5%, except beside narrow peaks and in dips. Those at the Fermi level are averaged over about 0.1 eV, so beside a steep edge they take in its tail.", "The rest of the states lies in shells that aren't named, such as most elements' outer s, or in no orbital, as between the atoms. Most metals' empty p shells aren't projected on, so their neighbours' counts and shares take in part of that weight.", "The d shell of Y is wide enough to take in part of the neighbours' states, so its weight in the filled states and at the Fermi level can be too high.", "These states are calculated without spin–orbit coupling, which would split In 5p."], "structure": {"cell": {"a": 17.951, "b": 4.377, "c": 6.967}, "sites": [["Y", "4c", 0.1409, 0.25, 0.0282], ["Ni", "4c", 0.2174, 0.25, 0.5383], ["Ni", "4c", 0.459, 0.25, 0.7431], ["In", "4c", 0.0709, 0.25, 0.5042], ["In", "4c", 0.3045, 0.25, 0.2399], ["In", "4c", 0.3151, 0.25, 0.8274], ["In", "4c", 0.4682, 0.25, 0.3524]], "relaxed_in": "r²SCAN", "starting_structure": "a calculated one from the Alexandria database"}, "values": {"filled_shells": {"Y 4d": {"electrons_per_atom": 2.3, "centre_eV": -2.36, "lower_mark_eV": -6.2, "upper_mark_eV": -0.4}, "Ni 3d": {"electrons_per_atom": 8.9, "centre_eV": -1.67, "lower_mark_eV": -2.6, "upper_mark_eV": -0.9}, "In 5s": {"electrons_per_atom": 1.1, "centre_eV": -5.87, "lower_mark_eV": -8.8, "upper_mark_eV": -2.2}, "In 5p": {"electrons_per_atom": 2.2, "centre_eV": -3.24, "lower_mark_eV": -7.4, "upper_mark_eV": -0.7}}, "states_at_the_fermi_level_per_eV_per_atom": 0.42, "mean_states_per_eV_per_atom_in_ranges_from_the_fermi_level": {"−1.5 to 0 eV": 0.93, "−0.3 to 0 eV": 0.43, "0 to 0.3 eV": 0.41, "0 to 1.5 eV": 0.34}, "shares_at_the_fermi_level_percent": {"In 5p": 37, "Ni 3d": 30, "Y 4d": 19, "In 5s": 8, "the rest": 6}, "states_at_the_fermi_level_per_eV_per_atom_of_its_element": {"Y 4d": 0.54, "Ni 3d": 0.43, "In 5s": 0.06, "In 5p": 0.27}}, "ground_state": {"method": "r²SCAN", "program": "our DFT code", "energy_above_hull_meV_per_atom": 32, "magnetic_order": "none"}, "notes_on_the_results": {"notes": ["Within 1.5 eV of the Fermi level the density of states, per eV and atom and averaged over about 0.1 eV, is highest (3.24) at the lower end of that range. Within 1.5 eV of the Fermi level it is lowest (0.23) at +1.15 eV."]}, "run_times": {"this_property": ["Our DFT code, r²SCAN single point with density of states (28 atoms, 120 k-points, 600-point k-mesh for the density of states): 4.2 min on 16 vCPUs (Intel Xeon)."]}}